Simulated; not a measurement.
{"formula": "RuAl5", "space_group": "I4/mcm", "property": "plasma frequency and Fermi velocity", "method": {"name": "r²SCAN", "program": "The DFT code and BoltzTraP2 26.3.1", "known_error": "In our tests on 28 metals, its plasma frequencies missed the measured ones by 13% in the median and were mostly too high, most of all in the magnets Fe and FeSn, at 1.7 and 2.6 times the measured."}, "notes": ["BoltzTraP2 interpolated the bands from 657 irreducible k-points. The sums over the Fermi surface are at 300 K, without spin–orbit coupling. The plasma frequency is Drude's, unscreened. All electrons are taken to have one mean free path λ, which isn't calculated. Correlations that make electrons heavier are left out."], "structure": {"cell": {"a": 6.396, "c": 9.699}, "sites": [["Ru", "4a", 0, 0, 0.25], ["Al", "4c", 0, 0, 0], ["Al", "16l", 0.1541, 0.6541, 0.1467]], "relaxed_in": "r²SCAN", "starting_structure": "a calculated one from the Alexandria database"}, "values": {"plasma_frequency_eV": 3.54, "rms_fermi_velocity_1e5_m_per_s": 4.29, "resistivity_times_mean_free_path_1e-16_ohm_m2": 17.8, "lowest_plasma_frequency_eV": 3.53, "highest_plasma_frequency_eV": 3.55, "resistivity_times_mean_free_path_along_best_axis_1e-16_ohm_m2": 17.3, "resistivity_times_mean_free_path_along_worst_axis_1e-16_ohm_m2": 18.9}, "ground_state": {"method": "r²SCAN", "program": "dft", "energy_above_hull_meV_per_atom": 59, "magnetic_order": "none"}, "notes_on_the_results": {"notes": ["The plasma frequency is 3.53 eV in the ab plane and 3.55 along c, with a root mean square of 3.54.", "The resistivity times λ is 17.3 × 10⁻¹⁶ Ω m² in the ab plane and 18.9 along c, with a harmonic mean of 17.8."]}, "run_times": {"this_property": ["r²SCAN single point with band energies (12 atoms, 6×6×6 k-mesh, bands at 48 k-points): 11 s on 4 vCPUs (AMD EPYC).", "r²SCAN single point with band energies, 6 runs (12 atoms, 6×6×6 k-mesh): from 6 s (bands at 105 k-points) to 11 s (bands at 657 k-points) on 16 vCPUs (AMD EPYC), summing to 58 s.", "BoltzTraP2, band interpolation and Boltzmann transport, 4 runs (12 atoms, 5 bands): from 3 s (48 irreducible k-points) to 7 s (657 irreducible k-points) on 4 vCPUs (Intel Xeon), summing to 19 s.", "Together these used 17 vCPU-minutes."]}}